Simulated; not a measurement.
{"material": "amorphous Ti₀.₆Nb₀.₄O₂.₂ on GaN", "family": "amorphous insulators on GaN and silicon carbide", "design": {"channel": "GaN", "host": "Ti", "guest": "Nb", "share": 0.4, "nitrogen": 0}, "what": "one periodic stack of amorphous Ti₀.₆Nb₀.₄O₂.₂ and GaN(0001), with two interfaces", "formula": "Ga120Nb14Ti21H18N120O86", "method": "Quenched from the melt with the learned potential PET-MAD, and partly relaxed in r²SCAN with the channel's inner planes held. The barriers use this stack's line-up, HSE06 edges for the channel, and dielectric-dependent PBE0 edges for the vibrating glass. The channel is two mirrored halves, whose backs are capped with hydrogen and face each other across a gap.", "check_against_measurements": {"summary": "Barriers for holes were compared with 18 photoemission values from three groups, mostly of simple oxides on GaN. A change of insulator within one group's values was 0.63 eV off, against 1.03 eV for predicting no change, but among the metal oxides alone it was hardly better than predicting no change. Barriers for electrons failed the same check (1.6 eV off, no better than no change), and oxynitrides, the interface's own dipole and the other properties are unchecked.", "properties": {"barrier for holes": {"bar": "missed, with an error in a change of 0.63 eV, where 0.5 was allowed and predicting no change gives 1.03", "least_change_taken_as_resolved": "0.65 eV"}}, "failed": {"barrier for electrons": "an error in a change of 1.63 eV, against a bar of 0.50 and 1.60 for predicting no change"}}, "known_limit": "Against 12 measured cases on GaN and SiC, ten of this method's conduction edges were within about 0.8 eV, as often high as low. MgO's was about 3 eV too low, and that of an oxide of Al and Ti 1.5 eV too high. So a change in the barrier for electrons between insulators was no better than predicting none.", "caveats": ["By our own rule, a cell is partly crystallised if its cations' strongest Bragg peak is over half a perfect crystal's. Glassy ones have 0.15 to 0.4 of it, and some lie between.", "The hybrid's gaps of these glasses can miss those of real films by about 2 eV either way. Silica's is 9.9 eV against a measured 8.9 (Afanas'ev and Stesmans, 2000), and MgO's barriers on GaN are 2.3 eV for holes and 0.1 for electrons, against a measured 1.2 and 2.8 (Supardan and colleagues, 2019)."], "against_photoemission": "This very pair wasn't compared. In the check's TiO₂ on GaN, the insulator's conduction edge over the channel's valence edge is 0.53 eV above one group's measured value, and the barrier for holes is 0.34 eV above one group's measured value. This design may miss by another amount.", "quench_ps": 14.1, "partly_crystallised": false, "strongest_bragg_peak_of_the_cations": 0.324, "barriers_ev": {"electrons": 0.639, "holes": 1.208}, "r2scan_gap_at_one_k_point_ev": 2.263, "largest_force_left_ev_angstrom": 0.064, "structure_from_learned_potential": {"lattice_angstrom": [[9.567, 5.524, 0.0], [-9.567, 5.524, 0.0], [0.0, 0.0, 47.139]], "sites_fractional": [["Ga", 0.0004, 0.5028, 0.5925], ["Ga", 0.1669, 0.8376, 0.5959], ["Ga", 0.9961, 0.9996, 0.5937], ["Ga", 0.1703, 0.3427, 0.5939], ["Ga", 0.3365, 0.6729, 0.5952], ["Ga", 0.336, 0.1701, 0.5944], ["Ga", 0.4988, 0.5054, 0.5968], ["Ga", 0.6673, 0.84, 0.5957], ["Ga", 0.497, 0.0027, 0.5943], ["Ga", 0.6696, 0.3418, 0.5972], ["Ga", 0.8368, 0.6706, 0.5938], ["Ga", 0.8353, 0.17, 0.5944], ["N", 0.1688, 0.6719, 0.5821], ["N", 0.3313, 0.0022, 0.5805], ["N", 0.1665, 0.1705, 0.5829], ["N", 0.3365, 0.5071, 0.5806], ["N", 0.5018, 0.8382, 0.5809], ["N", 0.5024, 0.3401, 0.5826], ["N", 0.6676, 0.6714, 0.583], ["N", 0.8319, 0.003, 0.5804], ["N", 0.6668, 0.1722, 0.5831], ["N", 0.8333, 0.5024, 0.5803], ["N", 0.0029, 0.8372, 0.5805], ["N", 0.001, 0.336, 0.5802], ["Ga", 0.1677, 0.668, 0.5403], ["Ga", 0.3327, 0.9997, 0.5398], ["Ga", 0.1667, 0.1671, 0.5405], ["Ga", 0.3343, 0.5013, 0.5399], ["Ga", 0.5004, 0.8338, 0.5401], ["Ga", 0.5011, 0.3349, 0.5408], ["Ga", 0.6664, 0.6673, 0.5409], ["Ga", 0.8326, 1.0, 0.5397], ["Ga", 0.6667, 0.1678, 0.5408], ["Ga", 0.8327, 0.4997, 0.5397], ["Ga", 0.0009, 0.8336, 0.5398], ["Ga", 0.0001, 0.3333, 0.5395], ["N", 0.0, 0.5, 0.5265], ["N", 0.1667, 0.8333, 0.5265], ["N", 0.0, 0.0, 0.5265], ["N", 0.1667, 0.3333, 0.5265], ["N", 0.3333, 0.6667, 0.5265], ["N", 0.3333, 0.1667, 0.5265], ["N", 0.5, 0.5, 0.5265], ["N", 0.6667, 0.8333, 0.5265], ["N", 0.5, 0.0, 0.5265], ["N", 0.6667, 0.3333, 0.5265], ["N", 0.8333, 0.6667, 0.5265], ["N", 0.8333, 0.1667, 0.5265], ["Ga", 0.0, 0.5, 0.485], ["Ga", 0.1667, 0.8333, 0.485], ["Ga", 0.0, 0.0, 0.485], ["Ga", 0.1667, 0.3333, 0.485], ["Ga", 0.3333, 0.6667, 0.485], ["Ga", 0.3333, 0.1667, 0.485], ["Ga", 0.5, 0.5, 0.485], ["Ga", 0.6667, 0.8333, 0.485], ["Ga", 0.5, 0.0, 0.485], ["Ga", 0.6667, 0.3333, 0.485], ["Ga", 0.8333, 0.6667, 0.485], ["Ga", 0.8333, 0.1667, 0.485], ["N", 0.1667, 0.6667, 0.4714], ["N", 0.3333, 1.0, 0.4714], ["N", 0.1667, 0.1667, 0.4714], ["N", 0.3333, 0.5, 0.4714], ["N", 0.5, 0.8333, 0.4714], ["N", 0.5, 0.3333, 0.4714], ["N", 0.6667, 0.6667, 0.4714], ["N", 0.8333, 1.0, 0.4714], ["N", 0.6667, 0.1667, 0.4714], ["N", 0.8333, 0.5, 0.4714], ["N", 0.0, 0.8333, 0.4714], ["N", 1.0, 0.3333, 0.4714], ["Ga", 0.1667, 0.6667, 0.4299], ["Ga", 0.3333, 1.0, 0.4299], ["Ga", 0.1667, 0.1667, 0.4299], ["Ga", 0.3333, 0.5, 0.4299], ["Ga", 0.5, 0.8333, 0.4299], ["Ga", 0.5, 0.3333, 0.4299], ["Ga", 0.6667, 0.6667, 0.4299], ["Ga", 0.8333, 1.0, 0.4299], ["Ga", 0.6667, 0.1667, 0.4299], ["Ga", 0.8333, 0.5, 0.4299], ["Ga", 0.0, 0.8333, 0.4299], ["Ga", 1.0, 0.3333, 0.4299], ["N", 0.0, 0.5, 0.4163], ["N", 0.1667, 0.8333, 0.4163], ["N", 0.0, 0.0, 0.4163], ["N", 0.1667, 0.3333, 0.4163], ["N", 0.3333, 0.6667, 0.4163], ["N", 0.3333, 0.1667, 0.4163], ["N", 0.5, 0.5, 0.4163], ["N", 0.6667, 0.8333, 0.4163], ["N", 0.5, 0.0, 0.4163], ["N", 0.6667, 0.3333, 0.4163], ["N", 0.8333, 0.6667, 0.4163], ["N", 0.8333, 0.1667, 0.4163], ["Ga", 0.0, 0.5, 0.3748], ["Ga", 0.1667, 0.8333, 0.3748], ["Ga", 0.0, 0.0, 0.3748], ["Ga", 0.1667, 0.3333, 0.3748], ["Ga", 0.3333, 0.6667, 0.3748], ["Ga", 0.3333, 0.1667, 0.3748], ["Ga", 0.5, 0.5, 0.3748], ["Ga", 0.6667, 0.8333, 0.3748], ["Ga", 0.5, 0.0, 0.3748], ["Ga", 0.6667, 0.3333, 0.3748], ["Ga", 0.8333, 0.6667, 0.3748], ["Ga", 0.8333, 0.1667, 0.3748], ["N", 0.1667, 0.6667, 0.3612], ["N", 0.3333, 1.0, 0.3612], ["N", 0.1667, 0.1667, 0.3612], ["N", 0.3333, 0.5, 0.3612], ["N", 0.5, 0.8333, 0.3612], ["N", 0.5, 0.3333, 0.3612], ["N", 0.6667, 0.6667, 0.3612], ["N", 0.8333, 1.0, 0.3612], ["N", 0.6667, 0.1667, 0.3612], ["N", 0.8333, 0.5, 0.3612], ["N", 0.0, 0.8333, 0.3612], ["N", 1.0, 0.3333, 0.3612], ["H", 0.3333, 1.0, 0.3396], ["H", 0.1667, 0.1667, 0.3396], ["H", 0.3333, 0.5, 0.3396], ["H", 0.5, 0.8333, 0.3396], ["H", 0.6667, 0.6667, 0.3396], ["H", 0.6667, 0.1667, 0.3396], ["H", 0.8333, 0.5, 0.3396], ["H", 0.0, 0.8333, 0.3396], ["H", 1.0, 0.3333, 0.3396], ["Ga", 0.0003, 0.5013, 0.0013], ["Ga", 0.1659, 0.8333, 0.0012], ["Ga", 0.9975, 0.0012, 0.0011], ["Ga", 0.1656, 0.3334, 0.0013], ["Ga", 0.3353, 0.6723, 0.0002], ["Ga", 0.3317, 0.1673, 0.0014], ["Ga", 0.4982, 0.5014, 0.9994], ["Ga", 0.6647, 0.8362, 0.999], ["Ga", 0.4997, 0.0024, 0.0009], ["Ga", 0.6681, 0.3333, 0.0012], ["Ga", 0.8288, 0.6619, 0.999], ["Ga", 0.8329, 0.1669, 0.9994], ["N", 0.1674, 0.6679, 0.0139], ["N", 0.3326, 0.001, 0.0145], ["N", 0.1652, 0.166, 0.0147], ["N", 0.332, 0.503, 0.0133], ["N", 0.5013, 0.8372, 0.0143], ["N", 0.5003, 0.3351, 0.0131], ["N", 0.6651, 0.6688, 0.0125], ["N", 0.8309, 0.0002, 0.0139], ["N", 0.6673, 0.1667, 0.0141], ["N", 0.8328, 0.5, 0.0148], ["N", 0.9964, 0.8316, 0.0125], ["N", 0.9984, 0.3329, 0.0135], ["Ga", 0.1672, 0.6668, 0.0552], ["Ga", 0.3337, 0.0002, 0.0554], ["Ga", 0.1664, 0.1663, 0.0556], ["Ga", 0.3335, 0.5008, 0.0549], ["Ga", 0.5007, 0.8341, 0.0552], ["Ga", 0.5004, 0.3339, 0.0549], ["Ga", 0.6668, 0.6674, 0.0543], ["Ga", 0.8325, 0.9999, 0.055], ["Ga", 0.6671, 0.1665, 0.0552], ["Ga", 0.8333, 0.5003, 0.0554], ["Ga", 0.9991, 0.8327, 0.0547], ["Ga", 0.9993, 0.3328, 0.055], ["N", 0.0, 0.5, 0.0687], ["N", 0.1667, 0.8333, 0.0687], ["N", 0.0, 0.0, 0.0687], ["N", 0.1667, 0.3333, 0.0687], ["N", 0.3333, 0.6667, 0.0687], ["N", 0.3333, 0.1667, 0.0687], ["N", 0.5, 0.5, 0.0687], ["N", 0.6667, 0.8333, 0.0687], ["N", 0.5, 0.0, 0.0687], ["N", 0.6667, 0.3333, 0.0687], ["N", 0.8333, 0.6667, 0.0687], ["N", 0.8333, 0.1667, 0.0687], ["Ga", 0.0, 0.5, 0.1102], ["Ga", 0.1667, 0.8333, 0.1102], ["Ga", 0.0, 0.0, 0.1102], ["Ga", 0.1667, 0.3333, 0.1102], ["Ga", 0.3333, 0.6667, 0.1102], ["Ga", 0.3333, 0.1667, 0.1102], ["Ga", 0.5, 0.5, 0.1102], ["Ga", 0.6667, 0.8333, 0.1102], ["Ga", 0.5, 0.0, 0.1102], ["Ga", 0.6667, 0.3333, 0.1102], ["Ga", 0.8333, 0.6667, 0.1102], ["Ga", 0.8333, 0.1667, 0.1102], ["N", 0.1667, 0.6667, 0.1238], ["N", 0.3333, 1.0, 0.1238], ["N", 0.1667, 0.1667, 0.1238], ["N", 0.3333, 0.5, 0.1238], ["N", 0.5, 0.8333, 0.1238], ["N", 0.5, 0.3333, 0.1238], ["N", 0.6667, 0.6667, 0.1238], ["N", 0.8333, 1.0, 0.1238], ["N", 0.6667, 0.1667, 0.1238], ["N", 0.8333, 0.5, 0.1238], ["N", 0.0, 0.8333, 0.1238], ["N", 1.0, 0.3333, 0.1238], ["Ga", 0.1667, 0.6667, 0.1653], ["Ga", 0.3333, 1.0, 0.1653], ["Ga", 0.1667, 0.1667, 0.1653], ["Ga", 0.3333, 0.5, 0.1653], ["Ga", 0.5, 0.8333, 0.1653], ["Ga", 0.5, 0.3333, 0.1653], ["Ga", 0.6667, 0.6667, 0.1653], ["Ga", 0.8333, 1.0, 0.1653], ["Ga", 0.6667, 0.1667, 0.1653], ["Ga", 0.8333, 0.5, 0.1653], ["Ga", 0.0, 0.8333, 0.1653], ["Ga", 1.0, 0.3333, 0.1653], ["N", 0.0, 0.5, 0.1789], ["N", 0.1667, 0.8333, 0.1789], ["N", 0.0, 0.0, 0.1789], ["N", 0.1667, 0.3333, 0.1789], ["N", 0.3333, 0.6667, 0.1789], ["N", 0.3333, 0.1667, 0.1789], ["N", 0.5, 0.5, 0.1789], ["N", 0.6667, 0.8333, 0.1789], ["N", 0.5, 0.0, 0.1789], ["N", 0.6667, 0.3333, 0.1789], ["N", 0.8333, 0.6667, 0.1789], ["N", 0.8333, 0.1667, 0.1789], ["Ga", 0.0, 0.5, 0.2204], ["Ga", 0.1667, 0.8333, 0.2204], ["Ga", 0.0, 0.0, 0.2204], ["Ga", 0.1667, 0.3333, 0.2204], ["Ga", 0.3333, 0.6667, 0.2204], ["Ga", 0.3333, 0.1667, 0.2204], ["Ga", 0.5, 0.5, 0.2204], ["Ga", 0.6667, 0.8333, 0.2204], ["Ga", 0.5, 0.0, 0.2204], ["Ga", 0.6667, 0.3333, 0.2204], ["Ga", 0.8333, 0.6667, 0.2204], ["Ga", 0.8333, 0.1667, 0.2204], ["N", 0.1667, 0.6667, 0.234], ["N", 0.3333, 1.0, 0.234], ["N", 0.1667, 0.1667, 0.234], ["N", 0.3333, 0.5, 0.234], ["N", 0.5, 0.8333, 0.234], ["N", 0.5, 0.3333, 0.234], ["N", 0.6667, 0.6667, 0.234], ["N", 0.8333, 1.0, 0.234], ["N", 0.6667, 0.1667, 0.234], ["N", 0.8333, 0.5, 0.234], ["N", 0.0, 0.8333, 0.234], ["N", 1.0, 0.3333, 0.234], ["H", 0.3333, 1.0, 0.2556], ["H", 0.1667, 0.1667, 0.2556], ["H", 0.3333, 0.5, 0.2556], ["H", 0.5, 0.8333, 0.2556], ["H", 0.6667, 0.6667, 0.2556], ["H", 0.6667, 0.1667, 0.2556], ["H", 0.8333, 0.5, 0.2556], ["H", 0.0, 0.8333, 0.2556], ["H", 1.0, 0.3333, 0.2556], ["Ti", 0.0258, 0.424, 0.7131], ["Ti", 0.4866, 0.2891, 0.7172], ["Nb", 0.6778, 0.1855, 0.9336], ["O", 0.8088, 0.845, 0.916], ["O", 0.6142, 0.7331, 0.8325], ["Nb", 0.9428, 0.9658, 0.7279], ["O", 0.7238, 0.0137, 0.8161], ["O", 0.233, 0.5552, 0.8423], ["Nb", 0.3197, 0.0127, 0.6584], ["O", 0.0543, 0.6689, 0.8547], ["O", 0.6879, 0.0133, 0.6779], ["O", 0.5817, 0.8285, 0.7766], ["O", 0.5994, 0.7026, 0.7289], ["O", 0.241, 0.1332, 0.8066], ["O", 0.4531, 0.692, 0.6811], ["O", 0.6962, 0.3264, 0.9623], ["O", 0.89, 0.3703, 0.6784], ["O", 0.8749, 0.1745, 0.6326], ["O", 0.4904, 0.0152, 0.795], ["O", 0.8549, 0.2797, 0.7293], ["O", 0.371, 0.7239, 0.9624], ["O", 0.3629, 0.6948, 0.6341], ["O", 0.3372, 0.1159, 0.866], ["O", 0.0419, 0.9336, 0.8664], ["O", 0.8794, 0.8937, 0.6819], ["O", 0.3753, 0.891, 0.9127], ["O", 0.3553, 0.8681, 0.8554], ["O", 0.8806, 0.7628, 0.7297], ["O", 0.7904, 0.2908, 0.8082], ["O", 0.3332, 0.8078, 0.7429], ["O", 0.1463, 0.4649, 0.6805], ["Ti", 0.8583, 0.4983, 0.6544], ["Ti", 0.496, 0.8175, 0.9365], ["O", 0.1297, 0.8481, 0.8176], ["O", 0.2153, 0.9481, 0.7653], ["O", 0.5109, 0.1489, 0.9133], ["Ti", 0.1061, 0.9696, 0.7935], ["Ti", 0.1895, 0.1797, 0.6848], ["O", 0.4121, 0.4104, 0.834], ["Nb", 0.401, 0.9944, 0.7605], ["O", 0.8712, 0.6674, 0.6317], ["Ti", 0.9761, 0.8127, 0.6592], ["O", 0.9439, 0.9505, 0.6312], ["O", 0.1635, 0.8562, 0.6355], ["O", 0.6616, 0.8606, 0.9597], ["Nb", 0.4973, 0.8494, 0.6594], ["O", 0.9412, 0.6618, 0.6791], ["Nb", 0.7094, 0.6215, 0.7413], ["O", 0.9995, 0.5125, 0.9625], ["O", 0.1921, 0.8564, 0.9622], ["O", 0.209, 0.3701, 0.7945], ["Nb", 0.7046, 0.1301, 0.7114], ["O", 0.0215, 0.1754, 0.6712], ["O", 0.1216, 0.3595, 0.7349], ["Nb", 0.7873, 0.6735, 0.9021], ["Nb", 0.8491, 0.0131, 0.9344], ["Nb", 0.6402, 0.1217, 0.8211], ["O", 0.9155, 0.8763, 0.8153], ["Ti", 0.2035, 0.6416, 0.7614], ["O", 0.8562, 0.6001, 0.8163], ["Ti", 0.3828, 0.2312, 0.8324], ["O", 0.9895, 0.4842, 0.6317], ["O", 0.7027, 0.6821, 0.7784], ["O", 0.8081, 0.3385, 0.9157], ["O", 0.536, 0.2386, 0.8218], ["O", 0.1648, 0.3081, 0.9628], ["Nb", 0.3193, 0.9921, 0.9391], ["Ti", 0.2434, 0.3967, 0.8321], ["Ti", 0.5064, 0.7838, 0.7438], ["O", 0.5679, 0.9918, 0.7362], ["O", 0.4721, 0.67, 0.9157], ["Ti", 0.8493, 0.0068, 0.6558], ["O", 0.1228, 0.1204, 0.7195], ["O", 0.6829, 0.0185, 0.9178], ["O", 0.4753, 0.1734, 0.748], ["O", 0.7569, 0.4833, 0.7605], ["O", 0.8082, 0.6154, 0.9612], ["Ti", 0.2666, 0.3961, 0.7567], ["O", 0.1824, 0.3933, 0.6318], ["O", 0.0194, 0.1199, 0.9116], ["O", 0.6109, 0.219, 0.702], ["O", 0.3839, 0.3462, 0.7419], ["O", 0.3123, 0.3651, 0.6814], ["O", 0.0839, 0.5867, 0.7299], ["O", 0.9853, 0.9848, 0.7664], ["O", 0.8016, 0.6899, 0.8643], ["Ti", 0.1811, 0.1926, 0.9401], ["O", 0.4589, 0.9788, 0.6326], ["Ti", 0.3454, 0.5174, 0.6589], ["O", 0.479, 0.4958, 0.9608], ["Ti", 0.4352, 0.026, 0.8792], ["O", 0.301, 0.3223, 0.9143], ["O", 0.8169, 0.0195, 0.7267], ["Ti", 0.9637, 0.7648, 0.8404], ["O", 0.14, 0.9838, 0.6736], ["O", 0.9827, 0.0204, 0.962], ["O", 0.269, 0.7358, 0.7963], ["O", 0.7013, 0.3842, 0.6356], ["O", 0.3504, 0.1542, 0.6328], ["Nb", 0.219, 0.7181, 0.8351], ["Ti", 0.8588, 0.4996, 0.9432], ["O", 0.3945, 0.916, 0.6813], ["Ti", 0.146, 0.096, 0.8803], ["O", 0.1642, 0.2323, 0.8546], ["Nb", 0.85, 0.4718, 0.7917], ["O", 0.6005, 0.1004, 0.8609], ["O", 0.2081, 0.0358, 0.9153], ["O", 0.6655, 0.8786, 0.6346], ["O", 0.3421, 0.5932, 0.7552], ["O", 0.469, 0.5158, 0.635], ["O", 0.4976, 0.0277, 0.9614], ["O", 0.6226, 0.4698, 0.7133], ["O", 0.3657, 0.1645, 0.6891], ["O", 0.8202, 0.1514, 0.9597], ["Nb", 0.719, 0.8287, 0.8053], ["O", 0.9177, 0.6251, 0.9118], ["Ti", 0.4525, 0.4967, 0.9246], ["Ti", 0.0188, 0.3434, 0.6537], ["O", 0.6125, 0.515, 0.9085], ["O", 0.3101, 0.1511, 0.962], ["O", 0.0319, 0.5309, 0.7833]]}, "structure_after_r2scan": {"lattice_angstrom": [[9.567, 5.524, 0.0], [-9.567, 5.524, 0.0], [0.0, 0.0, 47.139]], "sites_fractional": [["Ga", 0.9996, 0.4996, 0.5929], ["Ga", 0.1668, 0.8352, 0.5954], ["Ga", 0.9948, 0.9964, 0.5936], ["Ga", 0.1693, 0.3391, 0.5942], ["Ga", 0.3352, 0.669, 0.5949], ["Ga", 0.338, 0.1677, 0.5947], ["Ga", 0.4975, 0.5018, 0.5969], ["Ga", 0.6662, 0.8368, 0.5957], ["Ga", 0.4969, 0.9994, 0.5946], ["Ga", 0.6693, 0.3394, 0.5975], ["Ga", 0.8358, 0.6675, 0.5939], ["Ga", 0.8344, 0.1667, 0.5949], ["N", 0.1677, 0.6687, 0.5821], ["N", 0.3317, 0.9996, 0.5805], ["N", 0.1671, 0.1674, 0.5833], ["N", 0.335, 0.5035, 0.5808], ["N", 0.5007, 0.8349, 0.581], ["N", 0.5027, 0.338, 0.5826], ["N", 0.6666, 0.6684, 0.5831], ["N", 0.8309, 0.0005, 0.5805], ["N", 0.6665, 0.1696, 0.5834], ["N", 0.8335, 0.5001, 0.5805], ["N", 0.0021, 0.8343, 0.5805], ["N", 0.0001, 0.3328, 0.5806], ["Ga", 0.1674, 0.6675, 0.5403], ["Ga", 0.3329, 0.9995, 0.5398], ["Ga", 0.1669, 0.1668, 0.5407], ["Ga", 0.3341, 0.5009, 0.54], ["Ga", 0.5003, 0.8336, 0.5401], ["Ga", 0.5012, 0.3347, 0.5409], ["Ga", 0.6662, 0.6669, 0.5409], ["Ga", 0.8324, 0.9999, 0.5397], ["Ga", 0.6667, 0.1676, 0.5411], ["Ga", 0.8327, 0.4995, 0.5398], ["Ga", 0.0006, 0.8332, 0.5397], ["Ga", 0.9999, 0.3329, 0.5397], ["N", 0.0, 0.5, 0.5265], ["N", 0.1667, 0.8333, 0.5265], ["N", 0.0, 0.0, 0.5265], ["N", 0.1667, 0.3333, 0.5265], ["N", 0.3333, 0.6667, 0.5265], ["N", 0.3333, 0.1667, 0.5265], ["N", 0.5, 0.5, 0.5265], ["N", 0.6667, 0.8333, 0.5265], ["N", 0.5, 0.0, 0.5265], ["N", 0.6667, 0.3333, 0.5265], ["N", 0.8333, 0.6667, 0.5265], ["N", 0.8333, 0.1667, 0.5265], ["Ga", 0.0, 0.5, 0.485], ["Ga", 0.1667, 0.8333, 0.485], ["Ga", 0.0, 0.0, 0.485], ["Ga", 0.1667, 0.3333, 0.485], ["Ga", 0.3333, 0.6667, 0.485], ["Ga", 0.3333, 0.1667, 0.485], ["Ga", 0.5, 0.5, 0.485], ["Ga", 0.6667, 0.8333, 0.485], ["Ga", 0.5, 0.0, 0.485], ["Ga", 0.6667, 0.3333, 0.485], ["Ga", 0.8333, 0.6667, 0.485], ["Ga", 0.8333, 0.1667, 0.485], ["N", 0.1667, 0.6667, 0.4714], ["N", 0.3333, 1.0, 0.4714], ["N", 0.1667, 0.1667, 0.4714], ["N", 0.3333, 0.5, 0.4714], ["N", 0.5, 0.8333, 0.4714], ["N", 0.5, 0.3333, 0.4714], ["N", 0.6667, 0.6667, 0.4714], ["N", 0.8333, 1.0, 0.4714], ["N", 0.6667, 0.1667, 0.4714], ["N", 0.8333, 0.5, 0.4714], ["N", 0.0, 0.8333, 0.4714], ["N", 1.0, 0.3333, 0.4714], ["Ga", 0.1667, 0.6667, 0.4299], ["Ga", 0.3333, 1.0, 0.4299], ["Ga", 0.1667, 0.1667, 0.4299], ["Ga", 0.3333, 0.5, 0.4299], ["Ga", 0.5, 0.8333, 0.4299], ["Ga", 0.5, 0.3333, 0.4299], ["Ga", 0.6667, 0.6667, 0.4299], ["Ga", 0.8333, 1.0, 0.4299], ["Ga", 0.6667, 0.1667, 0.4299], ["Ga", 0.8333, 0.5, 0.4299], ["Ga", 0.0, 0.8333, 0.4299], ["Ga", 1.0, 0.3333, 0.4299], ["N", 0.0, 0.5, 0.4163], ["N", 0.1667, 0.8333, 0.4163], ["N", 0.0, 0.0, 0.4163], ["N", 0.1667, 0.3333, 0.4163], ["N", 0.3333, 0.6667, 0.4163], ["N", 0.3333, 0.1667, 0.4163], ["N", 0.5, 0.5, 0.4163], ["N", 0.6667, 0.8333, 0.4163], ["N", 0.5, 0.0, 0.4163], ["N", 0.6667, 0.3333, 0.4163], ["N", 0.8333, 0.6667, 0.4163], ["N", 0.8333, 0.1667, 0.4163], ["Ga", 0.0, 0.5, 0.3748], ["Ga", 0.1667, 0.8333, 0.3748], ["Ga", 0.0, 0.0, 0.3748], ["Ga", 0.1667, 0.3333, 0.3748], ["Ga", 0.3333, 0.6667, 0.3748], ["Ga", 0.3333, 0.1667, 0.3748], ["Ga", 0.5, 0.5, 0.3748], ["Ga", 0.6667, 0.8333, 0.3748], ["Ga", 0.5, 0.0, 0.3748], ["Ga", 0.6667, 0.3333, 0.3748], ["Ga", 0.8333, 0.6667, 0.3748], ["Ga", 0.8333, 0.1667, 0.3748], ["N", 0.1667, 0.6667, 0.3612], ["N", 0.3333, 1.0, 0.3612], ["N", 0.1667, 0.1667, 0.3612], ["N", 0.3333, 0.5, 0.3612], ["N", 0.5, 0.8333, 0.3612], ["N", 0.5, 0.3333, 0.3612], ["N", 0.6667, 0.6667, 0.3612], ["N", 0.8333, 1.0, 0.3612], ["N", 0.6667, 0.1667, 0.3612], ["N", 0.8333, 0.5, 0.3612], ["N", 0.0, 0.8333, 0.3612], ["N", 1.0, 0.3333, 0.3612], ["H", 0.3333, 1.0, 0.3396], ["H", 0.1667, 0.1667, 0.3396], ["H", 0.3333, 0.5, 0.3396], ["H", 0.5, 0.8333, 0.3396], ["H", 0.6667, 0.6667, 0.3396], ["H", 0.6667, 0.1667, 0.3396], ["H", 0.8333, 0.5, 0.3396], ["H", 0.0, 0.8333, 0.3396], ["H", 1.0, 0.3333, 0.3396], ["Ga", 0.0015, 0.4987, 0.0016], ["Ga", 0.1667, 0.8313, 0.0012], ["Ga", 0.9979, 0.9991, 0.0013], ["Ga", 0.1662, 0.3306, 0.0006], ["Ga", 0.3359, 0.6697, 0.0001], ["Ga", 0.332, 0.1647, 0.0009], ["Ga", 0.4983, 0.4989, 0.9999], ["Ga", 0.6652, 0.834, 0.9994], ["Ga", 0.5005, 0.0006, 0.0012], ["Ga", 0.6686, 0.3306, 0.0008], ["Ga", 0.8292, 0.6588, 0.9979], ["Ga", 0.8331, 0.1641, 0.9992], ["N", 0.1683, 0.6661, 0.0139], ["N", 0.3332, 0.9993, 0.0145], ["N", 0.1663, 0.1641, 0.0145], ["N", 0.3318, 0.5003, 0.0133], ["N", 0.5014, 0.8351, 0.0143], ["N", 0.5009, 0.3323, 0.013], ["N", 0.6664, 0.6665, 0.0124], ["N", 0.8314, 0.9983, 0.014], ["N", 0.6684, 0.1649, 0.0141], ["N", 0.8334, 0.4979, 0.0144], ["N", 0.9966, 0.8289, 0.0123], ["N", 0.9993, 0.3299, 0.0134], ["Ga", 0.1673, 0.6666, 0.0553], ["Ga", 0.3336, 0.0002, 0.0555], ["Ga", 0.1667, 0.1664, 0.0555], ["Ga", 0.333, 0.5003, 0.0549], ["Ga", 0.5006, 0.8338, 0.0552], ["Ga", 0.5004, 0.3333, 0.0548], ["Ga", 0.6672, 0.6671, 0.0543], ["Ga", 0.8325, 0.9999, 0.055], ["Ga", 0.6673, 0.1664, 0.0552], ["Ga", 0.8332, 0.5001, 0.0552], ["Ga", 0.9989, 0.8322, 0.0545], ["Ga", 0.9995, 0.3323, 0.0549], ["N", 0.0, 0.5, 0.0687], ["N", 0.1667, 0.8333, 0.0687], ["N", 0.0, 0.0, 0.0687], ["N", 0.1667, 0.3333, 0.0687], ["N", 0.3333, 0.6667, 0.0687], ["N", 0.3333, 0.1667, 0.0687], ["N", 0.5, 0.5, 0.0687], ["N", 0.6667, 0.8333, 0.0687], ["N", 0.5, 0.0, 0.0687], ["N", 0.6667, 0.3333, 0.0687], ["N", 0.8333, 0.6667, 0.0687], ["N", 0.8333, 0.1667, 0.0687], ["Ga", 0.0, 0.5, 0.1102], ["Ga", 0.1667, 0.8333, 0.1102], ["Ga", 0.0, 0.0, 0.1102], ["Ga", 0.1667, 0.3333, 0.1102], ["Ga", 0.3333, 0.6667, 0.1102], ["Ga", 0.3333, 0.1667, 0.1102], ["Ga", 0.5, 0.5, 0.1102], ["Ga", 0.6667, 0.8333, 0.1102], ["Ga", 0.5, 0.0, 0.1102], ["Ga", 0.6667, 0.3333, 0.1102], ["Ga", 0.8333, 0.6667, 0.1102], ["Ga", 0.8333, 0.1667, 0.1102], ["N", 0.1667, 0.6667, 0.1238], ["N", 0.3333, 1.0, 0.1238], ["N", 0.1667, 0.1667, 0.1238], ["N", 0.3333, 0.5, 0.1238], ["N", 0.5, 0.8333, 0.1238], ["N", 0.5, 0.3333, 0.1238], ["N", 0.6667, 0.6667, 0.1238], ["N", 0.8333, 1.0, 0.1238], ["N", 0.6667, 0.1667, 0.1238], ["N", 0.8333, 0.5, 0.1238], ["N", 0.0, 0.8333, 0.1238], ["N", 1.0, 0.3333, 0.1238], ["Ga", 0.1667, 0.6667, 0.1653], ["Ga", 0.3333, 1.0, 0.1653], ["Ga", 0.1667, 0.1667, 0.1653], ["Ga", 0.3333, 0.5, 0.1653], ["Ga", 0.5, 0.8333, 0.1653], ["Ga", 0.5, 0.3333, 0.1653], ["Ga", 0.6667, 0.6667, 0.1653], ["Ga", 0.8333, 1.0, 0.1653], ["Ga", 0.6667, 0.1667, 0.1653], ["Ga", 0.8333, 0.5, 0.1653], ["Ga", 0.0, 0.8333, 0.1653], ["Ga", 1.0, 0.3333, 0.1653], ["N", 0.0, 0.5, 0.1789], ["N", 0.1667, 0.8333, 0.1789], ["N", 0.0, 0.0, 0.1789], ["N", 0.1667, 0.3333, 0.1789], ["N", 0.3333, 0.6667, 0.1789], ["N", 0.3333, 0.1667, 0.1789], ["N", 0.5, 0.5, 0.1789], ["N", 0.6667, 0.8333, 0.1789], ["N", 0.5, 0.0, 0.1789], ["N", 0.6667, 0.3333, 0.1789], ["N", 0.8333, 0.6667, 0.1789], ["N", 0.8333, 0.1667, 0.1789], ["Ga", 0.0, 0.5, 0.2204], ["Ga", 0.1667, 0.8333, 0.2204], ["Ga", 0.0, 0.0, 0.2204], ["Ga", 0.1667, 0.3333, 0.2204], ["Ga", 0.3333, 0.6667, 0.2204], ["Ga", 0.3333, 0.1667, 0.2204], ["Ga", 0.5, 0.5, 0.2204], ["Ga", 0.6667, 0.8333, 0.2204], ["Ga", 0.5, 0.0, 0.2204], ["Ga", 0.6667, 0.3333, 0.2204], ["Ga", 0.8333, 0.6667, 0.2204], ["Ga", 0.8333, 0.1667, 0.2204], ["N", 0.1667, 0.6667, 0.234], ["N", 0.3333, 1.0, 0.234], ["N", 0.1667, 0.1667, 0.234], ["N", 0.3333, 0.5, 0.234], ["N", 0.5, 0.8333, 0.234], ["N", 0.5, 0.3333, 0.234], ["N", 0.6667, 0.6667, 0.234], ["N", 0.8333, 1.0, 0.234], ["N", 0.6667, 0.1667, 0.234], ["N", 0.8333, 0.5, 0.234], ["N", 0.0, 0.8333, 0.234], ["N", 1.0, 0.3333, 0.234], ["H", 0.3333, 1.0, 0.2556], ["H", 0.1667, 0.1667, 0.2556], ["H", 0.3333, 0.5, 0.2556], ["H", 0.5, 0.8333, 0.2556], ["H", 0.6667, 0.6667, 0.2556], ["H", 0.6667, 0.1667, 0.2556], ["H", 0.8333, 0.5, 0.2556], ["H", 0.0, 0.8333, 0.2556], ["H", 1.0, 0.3333, 0.2556], ["Ti", 0.0132, 0.3864, 0.7137], ["Ti", 0.4685, 0.2312, 0.7213], ["Nb", 0.6723, 0.1729, 0.9331], ["O", 0.8123, 0.8357, 0.9185], ["O", 0.602, 0.6902, 0.8339], ["Nb", 0.9206, 0.9162, 0.7293], ["O", 0.7196, 0.9727, 0.8169], ["O", 0.2267, 0.5222, 0.8375], ["Nb", 0.3209, 0.0047, 0.6575], ["O", 0.0424, 0.6263, 0.8554], ["O", 0.6791, 0.9856, 0.6794], ["O", 0.5654, 0.7764, 0.7778], ["O", 0.5754, 0.6386, 0.7316], ["O", 0.2368, 0.0815, 0.8056], ["O", 0.4459, 0.6715, 0.6815], ["O", 0.6954, 0.3189, 0.962], ["O", 0.8877, 0.3665, 0.679], ["O", 0.8693, 0.1645, 0.6334], ["O", 0.4945, 0.9863, 0.7962], ["O", 0.8497, 0.2285, 0.7277], ["O", 0.3715, 0.7137, 0.9621], ["O", 0.3549, 0.6809, 0.634], ["O", 0.3286, 0.0848, 0.8654], ["O", 0.0404, 0.8986, 0.8675], ["O", 0.8757, 0.877, 0.6816], ["O", 0.3732, 0.8742, 0.9131], ["O", 0.3317, 0.8289, 0.8551], ["O", 0.8604, 0.717, 0.729], ["O", 0.7926, 0.2554, 0.8103], ["O", 0.312, 0.7513, 0.7416], ["O", 0.1399, 0.4482, 0.6818], ["Ti", 0.8602, 0.4936, 0.655], ["Ti", 0.4992, 0.8064, 0.9365], ["O", 0.1073, 0.7967, 0.818], ["O", 0.1824, 0.8804, 0.7653], ["O", 0.5072, 0.1317, 0.9125], ["Ti", 0.0906, 0.9204, 0.7933], ["Ti", 0.1715, 0.1587, 0.6872], ["O", 0.3953, 0.3696, 0.8282], ["Nb", 0.3736, 0.925, 0.7641], ["O", 0.8686, 0.6616, 0.6319], ["Ti", 0.9763, 0.8064, 0.6582], ["O", 0.9374, 0.9436, 0.6307], ["O", 0.1641, 0.8496, 0.6351], ["O", 0.6609, 0.8534, 0.9602], ["Nb", 0.4857, 0.8272, 0.6593], ["O", 0.9534, 0.6617, 0.6787], ["Nb", 0.6982, 0.5711, 0.744], ["O", 0.0017, 0.5014, 0.9627], ["O", 0.1965, 0.8505, 0.9624], ["O", 0.1691, 0.307, 0.7933], ["Nb", 0.6864, 0.0746, 0.7149], ["O", 0.0073, 0.1619, 0.6737], ["O", 0.1175, 0.3156, 0.731], ["Nb", 0.7892, 0.6606, 0.9065], ["Nb", 0.8521, 0.0074, 0.9346], ["Nb", 0.6391, 0.0827, 0.8219], ["O", 0.9011, 0.8297, 0.8171], ["Ti", 0.1909, 0.6027, 0.7647], ["O", 0.8236, 0.5491, 0.8226], ["Ti", 0.3771, 0.1937, 0.8307], ["O", 0.9891, 0.4765, 0.6321], ["O", 0.6912, 0.6344, 0.7805], ["O", 0.8073, 0.3267, 0.9158], ["O", 0.5351, 0.2055, 0.8231], ["O", 0.1638, 0.2997, 0.9623], ["Nb", 0.3225, 0.9855, 0.9391], ["Ti", 0.2268, 0.3544, 0.8295], ["Ti", 0.4906, 0.7302, 0.745], ["O", 0.5432, 0.9379, 0.7393], ["O", 0.4815, 0.6624, 0.9155], ["Ti", 0.8429, 0.9937, 0.6561], ["O", 0.0989, 0.0683, 0.7203], ["O", 0.6824, 0.008, 0.918], ["O", 0.4327, 0.101, 0.7506], ["O", 0.771, 0.4531, 0.7647], ["O", 0.8107, 0.6096, 0.9601], ["Ti", 0.2459, 0.3473, 0.7569], ["O", 0.1747, 0.3786, 0.6326], ["O", 0.0198, 0.1088, 0.9115], ["O", 0.5936, 0.1674, 0.7075], ["O", 0.3634, 0.2957, 0.7439], ["O", 0.3034, 0.3423, 0.6808], ["O", 0.052, 0.527, 0.7373], ["O", 0.9639, 0.936, 0.7678], ["O", 0.7948, 0.674, 0.8685], ["Ti", 0.1833, 0.1868, 0.9392], ["O", 0.4602, 0.9688, 0.6328], ["Ti", 0.3374, 0.4948, 0.6597], ["O", 0.4748, 0.4878, 0.9616], ["Ti", 0.4216, 0.9867, 0.878], ["O", 0.3052, 0.3164, 0.9142], ["O", 0.7813, 0.954, 0.7294], ["Ti", 0.9468, 0.7228, 0.8432], ["O", 0.1381, 0.9925, 0.6686], ["O", 0.983, 0.0134, 0.9624], ["O", 0.2829, 0.7379, 0.7942], ["O", 0.7041, 0.38, 0.6357], ["O", 0.368, 0.1506, 0.6326], ["Nb", 0.1999, 0.6789, 0.8328], ["Ti", 0.8607, 0.4855, 0.9434], ["O", 0.3848, 0.8965, 0.6805], ["Ti", 0.1434, 0.0653, 0.8795], ["O", 0.1555, 0.1978, 0.8536], ["Nb", 0.85, 0.4414, 0.7976], ["O", 0.5896, 0.0538, 0.8614], ["O", 0.2074, 0.0254, 0.9155], ["O", 0.6598, 0.8665, 0.6347], ["O", 0.3223, 0.5447, 0.7597], ["O", 0.4625, 0.5011, 0.6351], ["O", 0.4988, 0.0236, 0.9617], ["O", 0.6117, 0.4135, 0.7191], ["O", 0.3545, 0.1384, 0.6909], ["O", 0.819, 0.144, 0.9598], ["Nb", 0.7065, 0.7841, 0.8066], ["O", 0.9239, 0.6128, 0.9123], ["Ti", 0.4552, 0.4876, 0.9252], ["Ti", 0.0109, 0.3328, 0.6542], ["O", 0.6172, 0.4983, 0.9123], ["O", 0.3112, 0.1436, 0.9616], ["O", 0.045, 0.5281, 0.7951]]}, "definitions": "The barrier for holes is the channel's valence edge less the insulator's, and that for electrons is the insulator's conduction edge less the channel's. By our own rule, the glass's valence edge passes over one filled level for every 20 anions, which in oxides usually puts it 0.2 to 0.7 eV under the highest, and with nitrogen can put it further. Its conduction edge passes over up to as many empty levels that are spread over fewer than ten atoms.", "run_times": ["r²SCAN and HSE06 on the channel's crystal (4 atoms): 11 s on 16 vCPUs (Intel Xeon).", "melt, quench and vibrations of the glass with PET-MAD, 6 runs (96 atoms): 1,550 to 1,651 s each on 4 vCPUs (AMD EPYC).", "r²SCAN relaxation of the glass in the DFT code, 6 runs (96 atoms): 234 to 542 s each on 16 vCPUs (AMD EPYC).", "levels of the glass in the DFT code, once with HSE06 and twice with dielectric-dependent PBE0, 6 runs (96 atoms): 279 to 1,022 s each on 16 vCPUs (AMD EPYC, Intel Xeon).", "melt and quench of the insulator on the channel with PET-MAD, 10 runs (289 atoms): 921 to 1,795 s each on 16 vCPUs (AMD EPYC).", "r²SCAN relaxation of the stack in the DFT code, 10 runs (379 atoms): 476 to 1,915 s each on 16 vCPUs (AMD EPYC, Intel Xeon)."]}